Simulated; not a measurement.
{"formula": "Ba3Pb2(BO3)3Cl", "space_group": "C222_1", "property": "orbital make-up of the electronic states", "method": {"name": "r²SCAN, with Löwdin's projections of the states", "program": "our DFT code", "known_error": "In our tests on 61 crystals, our DFT code and VASP agreed within 0.05 eV on a centre and 1 point on a share nine times in ten, but another choice of orbitals often changes a share by 10 to 60% of itself, and typically moves a centre by 0.1 eV, or by 0.3 for an early metal's d and 0.7 for a metal's p."}, "notes": ["Our DFT code projects the states on free atoms' orbitals, made orthogonal by Löwdin's method, and our own script averages over energy, so counts and shares are approximate.", "A shell's centre is the mean energy of the middle 80% of its filled states, over all its element's atoms, and its marks are the means around their 10% and 90% points. Its count includes its share of the bonds, so a formally empty shell has one too.", "What a shell has below the lowest energy that is counted, as in the 2s bands of N, O and F, is left out, so its count can be short.", "Energies are from the valence-band top, and states are counted down to −12 eV, or −17 for Ba 5p and Pb 6s. A shell may have gaps between its marks, so its centre is a mean and needn't be a level. Weight in a distant band can pull a mark far out, and the centre too.", "The shares of the highest filled and the lowest empty state are means over any states that are degenerate with them. Those within 0.3 eV can differ, since a flatter band nearby can outweigh that state.", "The rest of the states lies in shells that aren't named, such as most elements' outer s, or in no orbital, as between the atoms. Most metals' empty p shells aren't projected on, so their neighbours' counts and shares take in part of that weight.", "The empty d shell of Ba is projected on for the shares, and not for the counts.", "The d shell of Ba is wide enough to take in part of the neighbours' states, so its weight in the filled states can be too high.", "These states are calculated without spin–orbit coupling, which would split Ba 5p and Pb 6p.", "The remaining notes are on the crystal's structure and ground state.", "The gap in r²SCAN is typically 20 to 30% too narrow, by our tests.", "With spin–orbit coupling a gap in r²SCAN is usually too narrow, so it needn't be nearer the real one than the gap without."], "structure": {"cell": {"a": 10.508, "b": 14.358, "c": 7.968}, "sites": [["Ba", "4a", 0.2347, 0, 0], ["Ba", "4b", 0, 0.3484, 0.25], ["Ba", "4b", 0, 0.6437, 0.25], ["Pb", "8c", 0.1468, 0.1206, 0.4227], ["B", "4a", 0.6241, 0, 0], ["B", "8c", 0.2093, 0.2166, 0.0429], ["O", "4a", 0.493, 0, 0], ["O", "8c", 0.1331, 0.1623, 0.1448], ["O", "8c", 0.163, 0.3016, 0.9888], ["O", "8c", 0.1714, 0.3129, 0.4953], ["O", "8c", 0.1883, 0.4917, 0.8482], ["Cl", "4b", 0, 0.9421, 0.25]], "relaxed_in": "r²SCAN", "starting_structure": "a measured one from the Crystallography Open Database"}, "values": {"filled_shells": {"Ba 5p": {"electrons_per_atom": 5.9, "centre_eV": -11.27, "lower_mark_eV": -11.5, "upper_mark_eV": -10.2}, "Pb 6s": {"electrons_per_atom": 1.8, "centre_eV": -5.68, "lower_mark_eV": -7.8, "upper_mark_eV": -0.7}, "Pb 6p": {"electrons_per_atom": 1.0, "centre_eV": -3.21, "lower_mark_eV": -5.7, "upper_mark_eV": -1.1}, "B 2p": {"electrons_per_atom": 1.1, "centre_eV": -4.44, "lower_mark_eV": -6.4, "upper_mark_eV": -3.4}, "O 2p": {"electrons_per_atom": 5.1, "centre_eV": -2.89, "lower_mark_eV": -5.8, "upper_mark_eV": -1.0}, "Cl 3p": {"electrons_per_atom": 5.6, "centre_eV": -2.45, "lower_mark_eV": -3.4, "upper_mark_eV": -1.2}}, "shares_within_0.3_eV_of_the_valence_band_top_percent": {"O 2p": 53, "Pb 6s": 21, "Cl 3p": 18, "Pb 6p": 4, "Ba 5d": 1, "the rest": 2}, "shares_within_0.3_eV_of_the_conduction_band_bottom_percent": {"Pb 6p": 60, "O 2p": 11, "Ba 5d": 11, "Cl 3p": 2, "Pb 6s": 1, "B 2p": 1, "the rest": 14}, "shares_of_the_highest_filled_state_percent": {"O 2p": 51, "Pb 6s": 23, "Cl 3p": 20, "Pb 6p": 4, "Ba 5d": 1, "the rest": 1}, "shares_of_the_lowest_empty_state_percent": {"Pb 6p": 63, "O 2p": 9, "Ba 5d": 7, "Cl 3p": 2, "B 2p": 1, "the rest": 18}}, "ground_state": {"method": "r²SCAN", "program": "our DFT code", "energy_above_hull_meV_per_atom": 0, "magnetic_order": "none"}, "notes_on_the_results": {"notes": ["The highest energy at which Ba 5p holds most of the states is −10.90 eV, and the next band begins 2.95 eV above that."]}, "run_times": {"this_property": ["Our DFT code, r²SCAN single point with density of states, 2 runs (36 atoms, 36 k-points, 7×7×7 k-mesh for the density of states): 2.2 to 2.3 min each on 16 vCPUs (AMD EPYC).", "Of these, the runs added for the analysis of the shells (methods run: r²SCAN) used 37 vCPU-minutes.", "Of these, the runs added for the analysis of the band edges (methods run: r²SCAN) used 35 vCPU-minutes.", "A calculation may also rest on runs that weren't added for it."]}}